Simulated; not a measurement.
{"material": "amorphous SiO₂/largely crystalline HfO₂ with an oxide layer of 50% La and 50% Zr", "family": "dipole layers between amorphous silica and largely crystalline hafnia", "design": {"dopant": "Zr", "codopant": "La", "share": 50}, "added_cations_1e14_per_cm2": {"La": 3.63, "Zr": 3.63}, "method": "Learned potentials made this structure. NEP89 quenched the two films, and PET-MAD relaxed them, and then, with every mass set to 25 u, melted the middle of the stack at 5000 K, held it at 3200 K for 4.5 ps, cooled it to 1400 K in 9 ps and then to 100 K, and relaxed it. r²SCAN at 500 eV (PAW, Γ point, dipole correction) then relaxed it for up to 12 steps, towards 0.12 eV/Å. Atoms tagged 0 stayed where the potentials put them, and those tagged 2 moved as one body. The undoped stacks' and crystalline oxides' values were calculated beforehand in the DFT code, with the same PAW files. A threshold shift is the vacuum step of a blank, which is the same stack with a layer of HfO₂, less this stack's.", "check_against_measurements": "This method missed its check: for six elements, differences between mean shifts were 0.32 V off, where 0.25 was allowed and predicting no change gives 0.44. That supports a large change's direction, and not its size. The other quantities are unchecked. No measured shift was compared for Zr.", "limits": "There is no silicon channel, gate metal or fixed charge, and the layer was put at the interface by hand. The potentials have no explicit long-range electrostatics. PET-MAD's energies favour large dipoles more than r²SCAN's do, so it probably exaggerates differences between layers. The slab's free faces can set its gap. The melt's height is fixed by an assumed volume for each oxide, which the added thickness mostly repeats.", "note": "This is one small glass. Its step scatters from glass to glass by 0.6 to 1.2 V, depending on the layer, so only the mean of many is a prediction. A state's shares are as the DFT code divides it among the atoms, and another division would give other shares.", "zero_of_the_shifts": "The blank only adds HfO₂ to HfO₂, which should shift nothing, yet its vacuum step lies 0.26 ± 0.05 V from that of the stack with no layer, for an unknown cause. So the zero of these shifts is unsure by about that much, and those from the blank were mostly more negative than the measured ones.", "threshold_shift_of_all_cells_V": {"mean": -0.437, "standard_error": 0.067, "cells": 128, "mean_from_the_stack_with_no_layer": -0.173}, "r2SCAN": {"vacuum_step_hafnia_less_silica_eV": -0.93, "slab_gap_eV": 4.072, "highest_filled_state_shares": {"Si": 0.0, "O": 0.95, "Hf": 0.02, "La": 0.01, "Zr": 0.01}, "lowest_empty_state_shares": {"Si": 0.01, "O": 0.4, "Hf": 0.57, "La": 0.01, "Zr": 0.01}, "threshold_shift_V": -0.987, "largest_force_left_eV_per_angstrom": 0.06, "dopants": {"La": {"effective_coordination_number": 4.96, "oxygen_bond_angstrom": 2.419, "share_of_its_oxygens_on_Si": 0.5, "share_of_its_oxygens_on_Hf": 0.55}, "Zr": {"effective_coordination_number": 4.83, "oxygen_bond_angstrom": 2.033, "share_of_its_oxygens_on_Si": 0.55, "share_of_its_oxygens_on_Hf": 0.55}}, "Si_O_Si_bridges": 40, "oxygens_on_one_Si": 17, "O_O_bonds": 0}, "structure_from_the_learned_potentials": {"cell_angstrom": [10.5, 10.5, 29.0], "elements": "Si Si O O Si O Si O O O O O Si O O O Si O O O O Si O O Si O O O O O Si O O O O O O Si O O Si O O O Si O O O O O O Si O Si O O O Si O Si Si O Si Si Si Si Si O Si O Si O O O O Hf O Hf O O Hf O O Hf Hf Hf O Hf Hf O Hf O O O O O O O O Hf Hf O O O Hf Hf O Hf O O O O O Hf O O Hf Hf O O O Hf O O O O O Hf O O O Hf Hf O O O O Hf Hf Hf O O O O O La O La La Zr La Zr Zr O O O O O O O O Zr O O O O", "tags": "1110110010101001010011110011100110001110111001110010000001111010000001102221222211111211211112222121222122122211211222111121112111222122112121211111111111111111111111", "positions_angstrom": [[10.362, 9.664, 9.662], [8.366, 5.7, 12.862], [9.62, 8.188, 9.562], [8.092, 8.083, 7.604], [0.021, 1.983, 8.635], [5.841, 7.631, 15.05], [3.524, 4.917, 7.63], [3.116, 3.634, 6.685], [1.478, 9.54, 9.712], [4.098, 6.416, 5.138], [3.552, 2.715, 11.033], [0.769, 2.7, 5.709], [10.337, 5.538, 14.956], [2.774, 8.664, 6.108], [2.64, 6.227, 7.271], [7.667, 1.508, 9.547], [5.498, 5.743, 5.77], [10.382, 2.326, 10.206], [1.29, 6.825, 5.182], [4.812, 10.078, 5.702], [3.642, 8.142, 9.849], [2.988, 4.227, 10.839], [9.871, 6.088, 13.41], [3.756, 0.174, 10.664], [6.309, 0.128, 5.896], [5.06, 5.32, 7.276], [0.388, 10.326, 15.136], [1.547, 5.238, 14.808], [3.229, 4.651, 9.241], [6.863, 2.955, 7.339], [2.055, 2.389, 6.665], [5.122, 1.92, 9.065], [3.873, 5.302, 11.68], [10.346, 6.828, 7.523], [1.585, 2.335, 8.223], [8.13, 5.674, 8.617], [0.591, 1.65, 12.709], [7.309, 2.272, 10.952], [5.914, 1.648, 11.515], [6.619, 6.899, 5.714], [10.019, 1.45, 11.531], [10.144, 0.365, 8.519], [6.274, 6.321, 10.229], [3.594, 10.123, 8.137], [2.75, 7.057, 5.877], [7.576, 7.119, 13.104], [7.046, 3.782, 10.403], [7.119, 9.537, 13.435], [6.418, 1.572, 5.137], [9.166, 7.465, 5.282], [8.518, 1.97, 11.982], [3.431, 10.082, 6.53], [10.021, 4.987, 5.772], [7.791, 7.989, 5.997], [2.642, 0.963, 6.167], [6.151, 4.342, 5.163], [6.517, 0.387, 7.481], [3.098, 9.27, 16.946], [9.883, 10.355, 11.093], [3.082, 9.614, 9.577], [4.578, 1.589, 10.559], [9.66, 3.036, 7.692], [7.502, 5.302, 10.107], [9.029, 7.041, 8.443], [10.364, 6.546, 5.912], [6.956, 3.012, 5.706], [6.589, 1.735, 8.366], [8.534, 3.008, 5.31], [9.867, 3.431, 6.117], [8.606, 5.616, 11.243], [6.354, 8.118, 13.595], [7.341, 9.453, 5.444], [6.067, 7.489, 23.857], [8.459, 9.238, 21.85], [3.259, 0.488, 23.805], [4.26, 1.81, 15.719], [5.738, 2.239, 22.046], [9.876, 0.485, 22.335], [6.066, 0.489, 23.857], [3.21, 9.24, 21.848], [7.749, 3.726, 15.467], [1.313, 8.844, 12.891], [7.736, 3.465, 17.622], [3.761, 2.319, 19.47], [9.625, 0.398, 16.466], [7.21, 9.238, 23.435], [9.73, 3.782, 20.093], [8.031, 2.513, 19.42], [4.625, 7.489, 22.33], [2.079, 3.585, 19.544], [8.789, 9.383, 19.68], [9.453, 7.521, 20.278], [1.6, 4.207, 11.668], [5.738, 5.738, 22.045], [3.209, 2.24, 21.848], [0.817, 0.485, 23.861], [3.209, 5.742, 21.848], [1.915, 9.067, 18.111], [8.507, 3.99, 23.809], [5.979, 0.055, 18.573], [1.962, 5.736, 23.435], [6.066, 3.99, 23.859], [0.487, 9.237, 22.047], [6.138, 5.021, 16.308], [7.212, 5.738, 23.436], [1.962, 2.236, 23.435], [7.587, 0.559, 19.706], [7.211, 2.238, 23.436], [0.817, 3.987, 23.863], [3.257, 3.988, 23.804], [5.876, 0.525, 16.672], [3.869, 7.515, 20.171], [8.459, 2.24, 21.851], [3.064, 5.626, 19.642], [7.598, 4.47, 13.507], [3.259, 7.489, 23.806], [9.874, 7.486, 22.336], [4.626, 3.99, 22.331], [2.203, 0.884, 19.502], [6.015, 2.602, 15.062], [5.895, 2.214, 18.956], [8.579, 5.668, 19.706], [0.487, 5.736, 22.049], [4.561, 0.317, 20.143], [9.414, 6.371, 18.026], [9.927, 1.799, 18.061], [0.486, 2.237, 22.05], [3.114, 9.361, 19.76], [4.522, 4.12, 20.142], [10.039, 0.486, 20.3], [0.818, 7.486, 23.86], [1.963, 9.235, 23.434], [9.874, 3.986, 22.336], [2.994, 0.168, 16.181], [8.508, 7.489, 23.81], [8.508, 0.487, 23.808], [4.134, 5.547, 17.946], [5.914, 4.4, 18.327], [4.626, 0.49, 22.332], [0.622, 2.135, 19.617], [5.737, 9.239, 22.045], [1.514, 6.41, 18.79], [8.459, 5.74, 21.85], [4.8, 0.418, 14.259], [6.876, 6.154, 18.749], [9.86, 8.665, 13.692], [8.804, 5.498, 15.698], [7.503, 7.244, 16.76], [2.453, 10.464, 13.675], [1.303, 3.518, 13.573], [3.992, 5.959, 15.666], [0.457, 7.536, 17.583], [4.641, 6.968, 11.031], [9.805, 9.282, 17.916], [4.325, 9.319, 18.065], [5.069, 8.013, 12.608], [3.003, 7.956, 16.048], [10.109, 3.818, 14.63], [8.44, 1.718, 15.412], [3.897, 2.698, 17.504], [0.1, 7.136, 15.641], [6.794, 0.507, 14.851], [8.19, 9.653, 15.812], [7.18, 4.148, 20.075], [7.132, 8.895, 18.614], [2.798, 2.537, 14.464]]}, "structure_after_r2SCAN": {"cell_angstrom": [10.5, 10.5, 29.0], "elements": "Si Si O O Si O Si O O O O O Si O O O Si O O O O Si O O Si O O O O O Si O O O O O O Si O O Si O O O Si O O O O O O Si O Si O O O Si O Si Si O Si Si Si Si Si O Si O Si O O O O Hf O Hf O O Hf O O Hf Hf Hf O Hf Hf O Hf O O O O O O O O Hf Hf O O O Hf Hf O Hf O O O O O Hf O O Hf Hf O O O Hf O O O O O Hf O O O Hf Hf O O O O Hf Hf Hf O O O O O La O La La Zr La Zr Zr O O O O O O O O Zr O O O O", "tags": "1110110010101001010011110011100110001110111001110010000001111010000001102221222211111211211112222121222122122211211222111121112111222122112121211111111111111111111111", "positions_angstrom": [[10.368, 9.695, 9.65], [8.514, 5.894, 12.742], [9.626, 8.222, 9.544], [8.092, 8.083, 7.604], [0.021, 1.997, 8.634], [6.01, 7.906, 14.93], [3.524, 4.917, 7.63], [3.116, 3.634, 6.685], [1.481, 9.572, 9.677], [4.098, 6.416, 5.138], [3.537, 2.726, 11.012], [0.769, 2.7, 5.709], [10.502, 5.753, 14.791], [2.774, 8.664, 6.108], [2.64, 6.227, 7.271], [7.665, 1.53, 9.546], [5.498, 5.743, 5.77], [10.366, 2.371, 10.189], [1.29, 6.825, 5.182], [4.812, 10.078, 5.702], [3.634, 8.149, 9.835], [3.016, 4.254, 10.814], [10.045, 6.26, 13.225], [3.768, 0.195, 10.654], [6.309, 0.128, 5.896], [5.06, 5.32, 7.276], [0.608, 10.474, 14.991], [1.693, 5.409, 14.636], [3.264, 4.669, 9.229], [6.863, 2.955, 7.339], [2.055, 2.389, 6.665], [5.118, 1.936, 9.046], [3.93, 5.288, 11.683], [10.346, 6.828, 7.523], [1.585, 2.335, 8.223], [8.13, 5.674, 8.617], [0.632, 1.765, 12.676], [7.324, 2.3, 10.952], [5.914, 1.695, 11.494], [6.619, 6.899, 5.714], [10.046, 1.514, 11.53], [10.133, 0.389, 8.509], [6.265, 6.331, 10.206], [3.594, 10.123, 8.137], [2.75, 7.057, 5.877], [7.744, 7.316, 13.011], [7.101, 3.82, 10.433], [7.225, 9.744, 13.214], [6.418, 1.572, 5.137], [9.166, 7.465, 5.282], [8.523, 1.971, 11.988], [3.431, 10.082, 6.53], [10.021, 4.987, 5.772], [7.791, 7.989, 5.997], [2.642, 0.963, 6.167], [6.151, 4.342, 5.163], [6.517, 0.387, 7.481], [3.302, 9.573, 16.8], [9.932, 10.406, 11.094], [3.083, 9.626, 9.581], [4.584, 1.616, 10.543], [9.66, 3.036, 7.692], [7.517, 5.338, 10.102], [9.029, 7.041, 8.443], [10.364, 6.546, 5.912], [6.956, 3.012, 5.706], [6.589, 1.735, 8.366], [8.534, 3.008, 5.31], [9.867, 3.431, 6.117], [8.682, 5.767, 11.124], [6.507, 8.319, 13.446], [7.341, 9.453, 5.444], [6.37, 7.79, 23.646], [8.763, 9.539, 21.639], [3.563, 0.79, 23.594], [4.492, 2.086, 15.556], [6.041, 2.54, 21.835], [10.18, 0.786, 22.124], [6.37, 0.791, 23.646], [3.513, 9.541, 21.637], [7.967, 3.925, 15.292], [1.544, 8.997, 12.724], [8.001, 3.715, 17.424], [4.048, 2.617, 19.275], [9.827, 0.615, 16.264], [7.514, 9.539, 23.224], [10.024, 4.075, 19.874], [8.306, 2.788, 19.229], [4.928, 7.79, 22.119], [2.365, 3.878, 19.321], [9.075, 9.659, 19.475], [9.774, 7.807, 20.061], [1.6, 4.297, 11.566], [6.041, 6.039, 21.834], [3.512, 2.541, 21.637], [1.121, 0.787, 23.65], [3.512, 6.043, 21.637], [2.141, 9.342, 17.976], [8.811, 4.291, 23.598], [6.246, 0.316, 18.393], [2.266, 6.037, 23.224], [6.37, 4.291, 23.648], [0.791, 9.539, 21.836], [6.34, 5.227, 16.104], [7.515, 6.039, 23.224], [2.266, 2.538, 23.224], [7.888, 0.833, 19.462], [7.515, 2.539, 23.225], [1.12, 4.288, 23.652], [3.561, 4.29, 23.592], [6.114, 0.808, 16.511], [4.12, 7.812, 19.972], [8.762, 2.541, 21.64], [3.343, 5.926, 19.435], [7.743, 4.652, 13.347], [3.562, 7.79, 23.595], [10.178, 7.788, 22.124], [4.929, 4.291, 22.12], [2.498, 1.188, 19.286], [6.234, 2.802, 14.821], [6.165, 2.477, 18.794], [8.87, 5.94, 19.495], [0.79, 6.038, 21.838], [4.844, 0.595, 19.949], [9.7, 6.631, 17.82], [10.222, 2.051, 17.809], [0.79, 2.538, 21.839], [3.373, 9.665, 19.58], [4.802, 4.424, 19.932], [10.326, 0.785, 20.083], [1.122, 7.788, 23.649], [2.267, 9.537, 23.223], [10.178, 4.288, 22.125], [3.192, 0.499, 16.092], [8.811, 7.79, 23.599], [8.812, 0.788, 23.597], [4.445, 5.898, 17.775], [6.179, 4.658, 18.121], [4.93, 0.791, 22.121], [0.906, 2.424, 19.357], [6.041, 9.541, 21.834], [1.828, 6.639, 18.463], [8.762, 6.042, 21.639], [4.979, 0.605, 14.158], [7.171, 6.408, 18.538], [10.071, 8.842, 13.497], [8.964, 5.755, 15.504], [7.754, 7.52, 16.576], [2.663, 10.613, 13.602], [1.418, 3.652, 13.497], [4.204, 6.24, 15.534], [0.73, 7.8, 17.341], [4.643, 6.981, 11.016], [10.037, 9.525, 17.695], [4.563, 9.595, 17.87], [5.196, 8.086, 12.508], [3.139, 8.296, 15.85], [10.227, 4.012, 14.546], [8.64, 1.918, 15.227], [4.229, 3.08, 17.31], [0.293, 7.358, 15.424], [6.982, 0.716, 14.65], [8.392, 9.861, 15.581], [7.463, 4.422, 19.88], [7.396, 9.154, 18.461], [2.972, 2.725, 14.318]]}, "run_times": ["melt and quench of 2 cells with the learned potential PET-MAD, 64 runs (166 atoms): 2,901 to 5,282 s each on 4 vCPUs (AMD EPYC, Intel Xeon).", "r²SCAN relaxation, 128 runs (166 atoms): 140 to 1,942 s each on 16 vCPUs (AMD EPYC, Intel Xeon).", "HSE06 single point, 4 runs (166 atoms): 425 to 568 s each on 16 vCPUs (AMD EPYC)."]}